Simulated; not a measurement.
{"material": "amorphous SiO₂/largely crystalline HfO₂ with an oxide layer of 50% Ca and 50% Sr", "family": "dipole layers between amorphous silica and largely crystalline hafnia", "design": {"dopant": "Sr", "codopant": "Ca", "share": 50}, "added_cations_1e14_per_cm2": {"Ca": 3.63, "Sr": 3.63}, "method": "Learned potentials made this structure. NEP89 quenched the two films, and PET-MAD relaxed them, and then, with every mass set to 25 u, melted the middle of the stack at 5000 K, held it at 3200 K for 4.5 ps, cooled it to 1400 K in 9 ps and then to 100 K, and relaxed it. r²SCAN at 500 eV (PAW, Γ point, dipole correction) then relaxed it for up to 12 steps, towards 0.12 eV/Å. Atoms tagged 0 stayed where the potentials put them, and those tagged 2 moved as one body. The undoped stacks' and crystalline oxides' values were calculated beforehand in the DFT code, with the same PAW files. A threshold shift is the vacuum step of a blank, which is the same stack with a layer of HfO₂, less this stack's.", "check_against_measurements": "This method missed its check: for six elements, differences between mean shifts were 0.32 V off, where 0.25 was allowed and predicting no change gives 0.44. That supports a large change's direction, and not its size. The other quantities are unchecked. No measured shift was compared for Ca. Measured with Sr alone, in other stacks: the most negative of five caps of unknown dose (Kirsch et al., Applied Physics Letters, 2008), whose shifts were 0.25 to 0.6 V in size (Sivasubramani et al., VLSI Symposium 2007).", "limits": "There is no silicon channel, gate metal or fixed charge, and the layer was put at the interface by hand. The potentials have no explicit long-range electrostatics. PET-MAD's energies favour large dipoles more than r²SCAN's do, so it probably exaggerates differences between layers. The slab's free faces can set its gap. The melt's height is fixed by an assumed volume for each oxide, which the added thickness mostly repeats.", "note": "This is one small glass. Its step scatters from glass to glass by 0.6 to 1.2 V, depending on the layer, so only the mean of many is a prediction. A state's shares are as the DFT code divides it among the atoms, and another division would give other shares.", "zero_of_the_shifts": "The blank only adds HfO₂ to HfO₂, which should shift nothing, yet its vacuum step lies 0.26 ± 0.05 V from that of the stack with no layer, for an unknown cause. So the zero of these shifts is unsure by about that much, and those from the blank were mostly more negative than the measured ones.", "threshold_shift_of_all_cells_V": {"mean": -1.178, "standard_error": 0.075, "cells": 127, "mean_from_the_stack_with_no_layer": -0.917}, "r2SCAN": {"vacuum_step_hafnia_less_silica_eV": 1.706, "slab_gap_eV": 2.251, "highest_filled_state_shares": {"Si": 0.0, "O": 0.94, "Hf": 0.06, "Ca": 0.0, "Sr": 0.0}, "lowest_empty_state_shares": {"Si": 0.36, "O": 0.62, "Hf": 0.0, "Ca": 0.0, "Sr": 0.03}, "threshold_shift_V": -2.327, "largest_force_left_eV_per_angstrom": 0.113, "dopants": {"Ca": {"effective_coordination_number": 4.35, "oxygen_bond_angstrom": 2.315, "share_of_its_oxygens_on_Si": 0.86, "share_of_its_oxygens_on_Hf": 0.21}, "Sr": {"effective_coordination_number": 5.07, "oxygen_bond_angstrom": 2.478, "share_of_its_oxygens_on_Si": 0.62, "share_of_its_oxygens_on_Hf": 0.57}}, "Si_O_Si_bridges": 38, "oxygens_on_one_Si": 19, "O_O_bonds": 0}, "structure_from_the_learned_potentials": {"cell_angstrom": [10.5, 10.5, 29.0], "elements": "Si O O Si Si O O O O Si O O O Si O Si O Si O O O O Si O Si Si Si Si O O Si O O O Si Si Si Si O O O O Si O O O Si O O O O O O O O Si O O O O O O O O O Si O Si O Si O Si O O O Hf O O Hf O Hf Hf Hf O O Hf Hf O Hf O O O Hf O Hf O O O O O Hf Hf O O Hf O Hf O O O O O O Hf Hf O O Hf O O O O O Hf O Hf O O O Hf O Hf O O O Hf Hf O O Hf O O O O Ca Sr O O O Ca O O Sr Ca Ca O O O Sr Sr", "tags": "0111101011101010110111000111001100110100100001010011111111011110001000012122112121212112222112111121222122111121111221221211222222122112121121211111111111111111", "positions_angstrom": [[6.169, 8.598, 8.6], [1.656, 9.386, 10.525], [9.488, 3.025, 9.992], [0.084, 9.834, 10.502], [7.115, 2.345, 16.693], [3.147, 6.063, 6.841], [0.87, 3.41, 11.733], [7.966, 6.501, 6.097], [4.965, 6.46, 12.427], [8.439, 8.704, 12.056], [9.033, 2.125, 12.611], [3.481, 0.656, 8.26], [6.375, 0.549, 13.789], [1.668, 5.991, 7.531], [2.842, 7.739, 13.556], [1.436, 3.488, 6.232], [2.808, 1.765, 12.34], [2.568, 1.242, 13.916], [7.749, 8.847, 8.791], [5.54, 8.811, 15.068], [5.263, 0.628, 10.338], [3.73, 0.131, 14.177], [9.06, 3.06, 6.577], [9.16, 4.525, 7.222], [2.323, 1.757, 8.448], [9.7, 3.228, 11.663], [4.518, 4.902, 12.855], [1.776, 7.651, 10.362], [2.502, 4.258, 5.219], [5.231, 5.897, 5.441], [8.922, 7.964, 9.37], [8.242, 2.053, 15.572], [0.892, 1.212, 8.97], [1.892, 6.64, 9.011], [3.881, 7.716, 12.38], [0.42, 5.558, 16.214], [6.396, 6.218, 6.585], [5.758, 9.736, 11.067], [6.425, 4.864, 7.522], [9.197, 1.808, 7.611], [8.263, 8.27, 13.543], [5.918, 7.503, 7.44], [6.14, 3.351, 6.945], [2.119, 2.193, 6.896], [5.834, 2.175, 8.015], [2.746, 2.717, 9.778], [3.899, 4.96, 5.868], [5.594, 8.396, 10.094], [10.445, 3.09, 5.637], [4.702, 3.563, 6.196], [4.882, 9.184, 12.402], [3.219, 4.383, 11.939], [0.696, 6.998, 11.301], [9.129, 4.682, 12.069], [3.304, 7.56, 10.894], [2.436, 3.027, 11.402], [5.815, 4.058, 12.438], [9.489, 0.5, 10.094], [7.493, 2.953, 6.062], [4.165, 4.981, 14.416], [8.429, 7.52, 10.879], [10.265, 8.776, 9.299], [1.074, 0.681, 14.171], [9.209, 6.753, 8.429], [0.376, 6.528, 6.61], [5.028, 0.92, 8.679], [9.892, 9.465, 11.958], [9.854, 1.72, 9.093], [5.696, 10.062, 8.179], [9.309, 6.097, 6.98], [1.32, 4.409, 7.592], [5.21, 10.005, 14.078], [7.433, 10.1, 21.964], [9.286, 9.699, 16.09], [2.179, 2.364, 23.729], [5.683, 3.736, 22.254], [5.61, 3.348, 20.094], [0.382, 3.44, 18.289], [3.935, 6.319, 23.357], [2.178, 8.719, 20.071], [2.182, 3.734, 22.256], [3.899, 3.793, 16.081], [9.182, 8.986, 22.256], [3.368, 2.992, 17.891], [5.685, 5.174, 23.78], [7.261, 2.219, 19.679], [0.486, 7.352, 19.681], [7.431, 7.574, 21.772], [0.435, 6.321, 23.357], [0.43, 7.573, 21.772], [9.182, 7.616, 23.73], [4.232, 8.41, 18.148], [4.152, 7.187, 19.716], [5.684, 10.424, 23.779], [2.167, 4.622, 18.428], [2.301, 9.287, 16.455], [7.66, 3.341, 17.895], [9.029, 3.47, 20.107], [2.18, 7.614, 23.732], [0.384, 8.63, 18.173], [2.182, 8.985, 22.258], [7.434, 6.321, 23.356], [3.927, 7.573, 21.773], [9.005, 0.957, 19.466], [0.433, 1.072, 23.354], [0.432, 10.099, 21.966], [0.338, 1.974, 19.653], [3.757, 5.446, 17.355], [0.518, 0.698, 17.929], [0.491, 5.999, 17.843], [0.429, 2.322, 21.77], [1.693, 4.525, 16.14], [9.566, 4.676, 16.218], [9.111, 4.781, 18.356], [5.631, 9.955, 18.554], [9.182, 10.424, 23.78], [3.926, 2.322, 21.771], [9.325, 9.881, 18.142], [0.434, 4.85, 21.967], [2.183, 10.423, 23.78], [2.265, 3.51, 20.149], [5.68, 2.366, 23.725], [2.304, 6.195, 19.692], [7.511, 7.313, 19.572], [2.185, 5.173, 23.781], [3.933, 1.072, 23.355], [9.18, 2.366, 23.726], [3.933, 4.849, 21.966], [5.68, 7.615, 23.728], [9.183, 3.736, 22.254], [5.815, 6.218, 19.718], [7.433, 1.072, 23.353], [3.932, 10.098, 21.966], [7.409, 8.898, 18.117], [2.841, 2.46, 14.949], [5.682, 8.986, 22.255], [3.886, 2.026, 19.652], [7.428, 2.325, 21.769], [5.726, 8.715, 20.176], [2.192, 9.902, 18.303], [9.184, 5.174, 23.78], [9.21, 8.714, 20.067], [7.434, 4.851, 21.964], [9.305, 6.145, 19.896], [8.771, 0.302, 14.133], [7.744, 7.75, 15.862], [5.81, 3.004, 15.941], [5.714, 0.846, 19.997], [2.102, 0.975, 19.883], [0.855, 8.99, 14.945], [7.298, 9.773, 11.535], [0.462, 6.694, 15.09], [3.681, 7.433, 15.906], [7.001, 2.719, 13.73], [0.687, 5.706, 12.938], [7.87, 6.272, 17.832], [3.941, 0.494, 18.193], [6.79, 1.062, 17.658], [0.342, 2.341, 16.029], [7.15, 5.413, 11.028]]}, "structure_after_r2SCAN": {"cell_angstrom": [10.5, 10.5, 29.0], "elements": "Si O O Si Si O O O O Si O O O Si O Si O Si O O O O Si O Si Si Si Si O O Si O O O Si Si Si Si O O O O Si O O O Si O O O O O O O O Si O O O O O O O O O Si O Si O Si O Si O O O Hf O O Hf O Hf Hf Hf O O Hf Hf O Hf O O O Hf O Hf O O O O O Hf Hf O O Hf O Hf O O O O O O Hf Hf O O Hf O O O O O Hf O Hf O O O Hf O Hf O O O Hf Hf O O Hf O O O O Ca Sr O O O Ca O O Sr Ca Ca O O O Sr Sr", "tags": "0111101011101010110111000111001100110100100001010011111111011110001000012122112121212112222112111121222122111121111221221211222222122112121121211111111111111111", "positions_angstrom": [[6.169, 8.598, 8.6], [1.647, 9.389, 10.508], [9.502, 3.047, 9.958], [0.074, 9.821, 10.498], [7.171, 2.172, 16.522], [3.147, 6.063, 6.841], [0.943, 3.323, 11.67], [7.966, 6.501, 6.097], [5.057, 6.366, 12.221], [8.421, 8.642, 12.005], [9.076, 2.082, 12.526], [3.481, 0.656, 8.26], [6.363, 0.477, 13.645], [1.668, 5.991, 7.531], [2.912, 7.513, 13.422], [1.436, 3.488, 6.232], [2.871, 1.641, 12.173], [2.599, 1.121, 13.752], [7.749, 8.847, 8.791], [5.581, 8.743, 15.004], [5.277, 0.626, 10.332], [3.74, 0.007, 14.048], [9.06, 3.06, 6.577], [9.16, 4.525, 7.222], [2.323, 1.757, 8.448], [9.776, 3.201, 11.643], [4.646, 4.816, 12.696], [1.796, 7.664, 10.355], [2.502, 4.258, 5.219], [5.231, 5.897, 5.441], [8.936, 7.979, 9.348], [8.302, 1.916, 15.397], [0.892, 1.212, 8.97], [1.892, 6.64, 9.011], [3.969, 7.611, 12.267], [0.475, 5.402, 16.036], [6.396, 6.218, 6.585], [5.779, 9.726, 11.056], [6.425, 4.864, 7.522], [9.197, 1.808, 7.611], [8.192, 8.175, 13.459], [5.918, 7.503, 7.44], [6.14, 3.351, 6.945], [2.119, 2.193, 6.896], [5.834, 2.175, 8.015], [2.792, 2.745, 9.7], [3.899, 4.96, 5.868], [5.595, 8.399, 10.075], [10.445, 3.09, 5.637], [4.702, 3.563, 6.196], [4.932, 9.085, 12.357], [3.286, 4.311, 11.866], [0.705, 7.008, 11.269], [9.28, 4.671, 12.063], [3.345, 7.574, 10.793], [2.503, 2.963, 11.338], [5.912, 3.961, 12.207], [9.501, 0.511, 10.103], [7.493, 2.953, 6.062], [4.384, 4.875, 14.268], [8.447, 7.481, 10.823], [10.256, 8.821, 9.242], [1.107, 0.562, 13.978], [9.209, 6.753, 8.429], [0.376, 6.528, 6.61], [5.028, 0.92, 8.679], [9.872, 9.408, 11.926], [9.854, 1.72, 9.093], [5.696, 10.062, 8.179], [9.309, 6.097, 6.98], [1.32, 4.409, 7.592], [5.232, 9.924, 14.013], [7.511, 9.887, 21.752], [9.328, 9.533, 15.914], [2.258, 2.151, 23.518], [5.762, 3.523, 22.042], [5.68, 3.136, 19.857], [0.466, 3.26, 18.078], [4.013, 6.106, 23.145], [2.243, 8.521, 19.862], [2.261, 3.521, 22.045], [3.979, 3.649, 15.916], [9.26, 8.773, 22.045], [3.427, 2.798, 17.657], [5.764, 4.961, 23.568], [7.331, 2.005, 19.494], [0.558, 7.166, 19.478], [7.51, 7.361, 21.561], [0.513, 6.108, 23.145], [0.508, 7.36, 21.56], [9.261, 7.402, 23.518], [4.284, 8.227, 17.953], [4.227, 6.99, 19.524], [5.763, 10.211, 23.568], [2.238, 4.436, 18.248], [2.394, 9.168, 16.252], [7.73, 3.148, 17.713], [9.122, 3.262, 19.892], [2.258, 7.401, 23.52], [0.471, 8.43, 17.94], [2.26, 8.772, 22.046], [7.513, 6.108, 23.144], [4.006, 7.36, 21.562], [9.071, 0.76, 19.262], [0.511, 0.858, 23.143], [0.511, 9.886, 21.754], [0.41, 1.787, 19.449], [3.831, 5.266, 17.165], [0.577, 0.514, 17.728], [0.559, 5.81, 17.655], [0.507, 2.109, 21.558], [1.774, 4.413, 15.891], [9.637, 4.501, 16.017], [9.18, 4.586, 18.18], [5.7, 9.751, 18.342], [9.261, 10.211, 23.568], [4.005, 2.109, 21.559], [9.404, 9.681, 17.978], [0.513, 4.637, 21.755], [2.262, 10.21, 23.569], [2.349, 3.308, 19.928], [5.758, 2.153, 23.514], [2.377, 6.004, 19.486], [7.562, 7.107, 19.388], [2.264, 4.96, 23.57], [4.012, 0.859, 23.143], [9.258, 2.153, 23.514], [4.012, 4.636, 21.755], [5.759, 7.402, 23.516], [9.262, 3.523, 22.042], [5.878, 6.008, 19.503], [7.512, 0.859, 23.141], [4.011, 9.885, 21.755], [7.486, 8.702, 17.922], [2.882, 2.372, 14.727], [5.761, 8.773, 22.044], [3.972, 1.829, 19.446], [7.507, 2.112, 21.558], [5.799, 8.5, 19.958], [2.269, 9.726, 18.125], [9.262, 4.961, 23.568], [9.3, 8.515, 19.841], [7.512, 4.638, 21.752], [9.378, 5.947, 19.699], [8.776, 0.172, 14.062], [7.772, 7.559, 15.745], [5.883, 2.856, 15.756], [5.804, 0.628, 19.788], [2.174, 0.782, 19.664], [0.864, 8.875, 14.865], [7.333, 9.749, 11.457], [0.493, 6.582, 14.953], [3.74, 7.281, 15.774], [7.035, 2.632, 13.609], [0.888, 5.657, 12.886], [7.925, 6.06, 17.647], [4.02, 0.314, 17.995], [6.833, 0.862, 17.421], [0.408, 2.197, 15.858], [7.352, 5.287, 10.907]]}, "run_times": ["melt and quench of 2 cells with the learned potential PET-MAD, 64 runs (160 atoms): 1,929 to 5,325 s each on 4 vCPUs (AMD EPYC, Intel Xeon).", "r²SCAN relaxation, 127 runs (160 atoms): 106 to 887 s each on 16 vCPUs (AMD EPYC, Intel Xeon).", "HSE06 single point, 4 runs (160 atoms): 398 to 723 s each on 16 vCPUs (AMD EPYC, Intel Xeon)."]}